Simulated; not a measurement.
{"material": "amorphous Hf₀.₉La₀.₁O₁.₉₅ on Si₃Ge", "family": "amorphous insulators on silicon, germanium and other cubic channels", "design": {"channel": "Si3Ge", "host": "Hf", "guest": "La", "share": 0.1, "nitrogen": 0}, "what": "one periodic stack of amorphous Hf₀.₉La₀.₁O₁.₉₅ and Si₃Ge(001), with two interfaces", "formula": "Hf34La4Ge24O90Si64", "method": "A stack is periodic, with two abrupt interfaces on Si₃Ge(001), and has no native oxide, interlayer, hydrogen or fixed charge. The insulator has just enough extra anions to take the electrons of the faces' cut bonds. The channel is an unstrained, ordered cell of eight atoms, and not a random alloy. The insulator was melted and quenched between the faces by the learned potential PET-MAD, with every mass set to 25 u, under restraints that keep the channel whole, its back bonds free of anions, the anions apart and the film unpolarised. Then r²SCAN relaxed it for up to about eight steps at one k-point, with the channel's inner planes held, and lined up the two sides by the potentials at their atoms. The insulator's edges are medians over 6 cells of the glass alone, which PET-MAD quenched and r²SCAN relaxed. They are from PBE0 with 1/ε∞ of exact exchange, in one snapshot of PET-MAD's zero-point and 300 K vibrations. The channel's edges are HSE06's at r²SCAN's lattice, with the valence edge raised as spin–orbit coupling raises r²SCAN's. The code is our DFT code, but for the channel's lattice and spin–orbit shift and the glass's ε∞, which are VASP's.", "check_against_measurements": {"summary": "This method failed its check, against internal photoemission from one group on 12 channels and photoemission from seven groups on silicon. Between channels, a change in the insulator's conduction edge over the channel's valence edge was 0.68 eV off (root mean square), where 0.5 was allowed and predicting no change gives 0.70. A change of insulator was 0.69 eV off for electrons, against 0.64, and 0.87 for holes, against 0.92. Without silica, both were about twice as far off as predicting no change. Against internal photoemission, the conduction edges of insulators other than silica lay 0.5 eV too low on silicon, on average, and 0.5 eV too high on germanium. Barriers for holes were 0.7 eV too high on average, and Al₂O₃'s and HfO₂'s on silicon 0.9 to 2.3 eV too high. Nine of the alloy channels weren't compared, SiGe among them. The channel's gap, which the barrier for electrons subtracts, is unchecked, as are the density, the permittivity and the bonds.", "properties": {}}, "caveats": ["The potential feels no long-range field, and it sets where the ions near the interface end up, and so the interface's dipole. Melting eight pairs again in r²SCAN moved their mean barriers by up to 0.7 eV, and the standard errors leave that out.", "A stack has a gap if r²SCAN gives it over 0.3 eV at its one k-point. The others are averaged in, and the mean is unsound if they are the majority.", "By our own rule, a cell is partly crystallised if its cations' strongest Bragg peak is over half a perfect crystal's. Glassy ones have 0.15 to 0.4 of it, and some lie between.", "The hybrid's gaps of these glasses can miss those of real films by about 2 eV either way. Silica's is 9.9 eV against a measured 8.9 (Afanas'ev and Stesmans, 2000)."], "against_photoemission": "This very pair wasn't compared. In the check's HfO₂ on Si, the insulator's conduction edge over the channel's valence edge is 0.65 eV below the median of 3 series of measurements (whose values span 0.1 eV), and the barrier for holes is 1.12 eV above the median of 6 series of measurements (whose values span 0.6 eV). In the check's Hf₀.₉Si₀.₁O₂ on Si, the insulator's conduction edge over the channel's valence edge is 0.25 eV below one group's measured value, and the barrier for holes is 0.63 eV above one group's measured value. This design may miss by another amount.", "this_stack": {"electron_barrier_ev": 1.938, "hole_barrier_ev": 3.223, "r2scan_gap_at_one_k_point_ev": 1.037}, "mean_of_all_stacks": {"electron_barrier_ev": 1.855, "hole_barrier_ev": 3.307, "percent_with_a_gap": 100.0}, "partly_crystallised": false, "strongest_bragg_peak_of_the_cations": 0.293, "mean_atom_of_the_channel_faces": {"bonds_to_insulator_anions": 2.062, "bonds_to_insulator_cations": 0.0, "bonds_along_the_face": 0.0, "share_with_under_four_bonds": 0.125}, "largest_force_left_ev_angstrom": 0.436, "quench_ps": 13.8, "structure_from_learned_potential": {"lattice_angstrom": [[10.99, 0.0, 0.0], [0.0, 10.99, 0.0], [0.0, 0.0, 29.993]], "sites_fractional": [["Si", 0.9798, 0.9909, 0.4585], ["Si", 0.288, 0.2553, 0.4584], ["Si", 0.9828, 0.4786, 0.4546], ["Si", 0.2861, 0.7912, 0.4671], ["Si", 0.4958, 0.996, 0.4668], ["Si", 0.7717, 0.2647, 0.4515], ["Si", 0.4748, 0.4747, 0.4594], ["Si", 0.7953, 0.7659, 0.4718], ["Ge", 0.1336, 0.365, 0.4156], ["Si", 0.3939, 0.123, 0.412], ["Ge", 0.1315, 0.8778, 0.4179], ["Si", 0.3772, 0.6334, 0.419], ["Ge", 0.6208, 0.3762, 0.4123], ["Si", 0.8779, 0.1224, 0.409], ["Ge", 0.6325, 0.866, 0.4238], ["Si", 0.8801, 0.631, 0.4151], ["Si", 0.0035, 0.2506, 0.3662], ["Ge", 0.2536, 0.0032, 0.3679], ["Si", 0.0056, 0.7527, 0.3685], ["Ge", 0.2521, 0.5056, 0.3694], ["Si", 0.504, 0.2501, 0.3649], ["Ge", 0.7445, 0.9938, 0.3682], ["Si", 0.5042, 0.7507, 0.3708], ["Ge", 0.752, 0.5066, 0.3674], ["Si", 0.1236, 0.1264, 0.3206], ["Si", 0.3764, 0.3736, 0.3206], ["Si", 0.1236, 0.6264, 0.3206], ["Si", 0.3764, 0.8736, 0.3206], ["Si", 0.6236, 0.1264, 0.3206], ["Si", 0.8764, 0.3736, 0.3206], ["Si", 0.6236, 0.6264, 0.3206], ["Si", 0.8764, 0.8736, 0.3206], ["Si", 0.9986, 0.0014, 0.2758], ["Si", 0.2514, 0.2486, 0.2758], ["Si", 0.9986, 0.5014, 0.2758], ["Si", 0.2514, 0.7486, 0.2758], ["Si", 0.4986, 0.0014, 0.2758], ["Si", 0.7514, 0.2486, 0.2758], ["Si", 0.4986, 0.5014, 0.2758], ["Si", 0.7514, 0.7486, 0.2758], ["Ge", 0.1236, 0.3736, 0.23], ["Si", 0.3764, 0.1264, 0.23], ["Ge", 0.1236, 0.8736, 0.23], ["Si", 0.3764, 0.6264, 0.23], ["Ge", 0.6236, 0.3736, 0.23], ["Si", 0.8764, 0.1264, 0.23], ["Ge", 0.6236, 0.8736, 0.23], ["Si", 0.8764, 0.6264, 0.23], ["Si", 0.9986, 0.2486, 0.1832], ["Ge", 0.2514, 0.0014, 0.1832], ["Si", 0.9986, 0.7486, 0.1832], ["Ge", 0.2514, 0.5014, 0.1832], ["Si", 0.4986, 0.2486, 0.1832], ["Ge", 0.7514, 0.0014, 0.1832], ["Si", 0.4986, 0.7486, 0.1832], ["Ge", 0.7514, 0.5014, 0.1832], ["Si", 0.1236, 0.1264, 0.1374], ["Si", 0.3764, 0.3736, 0.1374], ["Si", 0.1236, 0.6264, 0.1374], ["Si", 0.3764, 0.8736, 0.1374], ["Si", 0.6236, 0.1264, 0.1374], ["Si", 0.8764, 0.3736, 0.1374], ["Si", 0.6236, 0.6264, 0.1374], ["Si", 0.8764, 0.8736, 0.1374], ["Si", 0.0011, 0.0064, 0.0915], ["Si", 0.2467, 0.2501, 0.0929], ["Si", 0.0002, 0.4965, 0.0947], ["Si", 0.2565, 0.7476, 0.0921], ["Si", 0.5046, 0.9986, 0.0929], ["Si", 0.756, 0.2452, 0.0909], ["Si", 0.5071, 0.4954, 0.0897], ["Si", 0.7471, 0.7494, 0.094], ["Ge", 0.098, 0.3523, 0.0472], ["Si", 0.3813, 0.1298, 0.0503], ["Ge", 0.1271, 0.8752, 0.0482], ["Si", 0.3836, 0.6263, 0.0451], ["Ge", 0.6465, 0.376, 0.0419], ["Si", 0.8894, 0.1354, 0.0419], ["Ge", 0.612, 0.8546, 0.0451], ["Si", 0.868, 0.6159, 0.0528], ["Si", 0.9427, 0.2662, 0.9762], ["Ge", 0.2821, 0.9759, 0.0014], ["Si", 0.9913, 0.7428, 0.0119], ["Ge", 0.2069, 0.5198, 0.0104], ["Si", 0.4949, 0.2601, 0.0034], ["Ge", 0.7805, 0.962, 0.0048], ["Si", 0.4602, 0.72, 0.9795], ["Ge", 0.7755, 0.5107, 0.9877], ["Hf", 0.8473, 0.4656, 0.6494], ["O", 0.1989, 0.9729, 0.5824], ["Hf", 0.7739, 0.3273, 0.7425], ["O", 0.5537, 0.6453, 0.5858], ["O", 0.55, 0.314, 0.5806], ["O", 0.5193, 0.1875, 0.6693], ["Hf", 0.1564, 0.0757, 0.6459], ["Hf", 0.0364, 0.5808, 0.7443], ["O", 0.808, 0.9225, 0.7613], ["O", 0.803, 0.4607, 0.883], ["O", 0.017, 0.0619, 0.7736], ["O", 0.3022, 0.7618, 0.627], ["O", 0.5494, 0.062, 0.5118], ["O", 0.1535, 0.6513, 0.7973], ["O", 0.354, 0.5639, 0.7505], ["Hf", 0.3823, 0.1589, 0.7126], ["O", 0.356, 0.2613, 0.9018], ["O", 0.9947, 0.7882, 0.5717], ["La", 0.7796, 0.8362, 0.5985], ["O", 0.451, 0.9165, 0.9038], ["O", 0.9487, 0.6733, 0.9019], ["Hf", 0.3217, 0.265, 0.8337], ["O", 0.0925, 0.8955, 0.6639], ["O", 0.7056, 0.0068, 0.843], ["O", 0.1686, 0.1454, 0.8545], ["O", 0.5244, 0.1498, 0.9689], ["O", 0.4863, 0.2881, 0.8079], ["Hf", 0.6175, 0.4906, 0.564], ["La", 0.2508, 0.9731, 0.8055], ["Hf", 0.5113, 0.3659, 0.655], ["O", 0.209, 0.2139, 0.6029], ["Hf", 0.0513, 0.7221, 0.8484], ["O", 0.9448, 0.4182, 0.971], ["O", 0.7442, 0.2303, 0.5047], ["O", 0.0716, 0.2998, 0.5431], ["Hf", 0.9778, 0.9303, 0.7189], ["O", 0.3879, 0.8969, 0.4788], ["O", 0.6012, 0.734, 0.9664], ["Hf", 0.1748, 0.7869, 0.5767], ["O", 0.8017, 0.2465, 0.5858], ["O", 0.8574, 0.2083, 0.8506], ["O", 0.2552, 0.026, 0.9439], ["O", 0.4699, 0.558, 0.6756], ["Hf", 0.9493, 0.6107, 0.5624], ["La", 0.7578, 0.7814, 0.9146], ["O", 0.2106, 0.212, 0.6907], ["O", 0.4218, 0.3734, 0.9811], ["O", 0.9239, 0.8467, 0.8281], ["O", 0.3089, 0.0049, 0.6814], ["O", 0.334, 0.4229, 0.6294], ["O", 0.7221, 0.1676, 0.77], ["O", 0.5153, 0.5677, 0.8074], ["O", 0.6142, 0.8243, 0.6464], ["O", 0.1088, 0.4275, 0.6603], ["Hf", 0.2481, 0.8177, 0.6937], ["O", 0.7159, 0.6916, 0.8442], ["O", 0.8957, 0.8342, 0.9839], ["O", 0.0837, 0.643, 0.9861], ["O", 0.9335, 0.6015, 0.8053], ["La", 0.6217, 0.9177, 0.7133], ["O", 0.0192, 0.0587, 0.5037], ["O", 0.1437, 0.4172, 0.7458], ["Hf", 0.0904, 0.2264, 0.742], ["O", 0.8503, 0.6346, 0.6209], ["Hf", 0.1611, 0.4022, 0.5998], ["Hf", 0.6548, 0.5183, 0.8502], ["O", 0.3117, 0.4468, 0.852], ["O", 0.8254, 0.2811, 0.6773], ["O", 0.883, 0.3634, 0.4668], ["Hf", 0.3129, 0.7995, 0.9025], ["O", 0.8861, 0.4988, 0.7136], ["O", 0.355, 0.767, 0.839], ["O", 0.0484, 0.1955, 0.9488], ["O", 0.373, 0.3718, 0.4727], ["O", 0.3623, 0.8389, 0.98], ["O", 0.5416, 0.5091, 0.5051], ["O", 0.212, 0.4726, 0.9523], ["O", 0.742, 0.4265, 0.7996], ["O", 0.4037, 0.0898, 0.8425], ["O", 0.0033, 0.5224, 0.5055], ["O", 0.3961, 0.3464, 0.7114], ["O", 0.0075, 0.1129, 0.6913], ["Hf", 0.2649, 0.4706, 0.6952], ["O", 0.1572, 0.8813, 0.7469], ["Hf", 0.7646, 0.1248, 0.9038], ["O", 0.6613, 0.71, 0.7463], ["O", 0.4301, 0.7869, 0.7051], ["Hf", 0.3256, 0.5982, 0.8148], ["Hf", 0.0991, 0.0668, 0.9051], ["O", 0.7937, 0.7209, 0.5234], ["Hf", 0.6412, 0.1671, 0.5572], ["O", 0.8312, 0.9594, 0.6712], ["Hf", 0.8121, 0.7398, 0.7854], ["Hf", 0.8948, 0.3368, 0.5395], ["Hf", 0.4748, 0.7115, 0.6398], ["Hf", 0.8546, 0.1268, 0.6388], ["O", 0.172, 0.6433, 0.702], ["O", 0.7108, 0.0442, 0.5986], ["O", 0.5435, 0.4789, 0.8989], ["O", 0.3913, 0.6504, 0.9365], ["Hf", 0.3814, 0.4406, 0.9203], ["O", 0.9451, 0.7458, 0.7346], ["O", 0.1317, 0.5925, 0.5815], ["O", 0.7885, 0.4868, 0.5453], ["O", 0.2621, 0.1739, 0.5021], ["O", 0.8126, 0.2333, 0.9528], ["O", 0.9993, 0.095, 0.6034], ["O", 0.6706, 0.4535, 0.6325], ["Hf", 0.4464, 0.0953, 0.9113], ["Hf", 0.1406, 0.1248, 0.547], ["O", 0.9606, 0.4328, 0.596], ["O", 0.736, 0.9831, 0.947], ["Hf", 0.54, 0.5693, 0.7405], ["O", 0.9278, 0.0193, 0.8874], ["O", 0.1806, 0.6503, 0.8901], ["Hf", 0.5763, 0.1326, 0.8115], ["O", 0.8803, 0.888, 0.4728], ["O", 0.2318, 0.7566, 0.5155], ["O", 0.483, 0.0521, 0.7579], ["O", 0.2533, 0.1841, 0.7738], ["O", 0.1547, 0.8878, 0.8744], ["Hf", 0.8712, 0.0301, 0.8164], ["O", 0.5975, 0.1722, 0.8832], ["Hf", 0.9033, 0.3821, 0.8375], ["O", 0.9436, 0.3103, 0.7723], ["O", 0.6242, 0.4174, 0.7186], ["O", 0.0524, 0.4241, 0.8715], ["Hf", 0.0507, 0.5298, 0.9234]]}, "structure_after_r2scan": {"lattice_angstrom": [[10.99, 0.0, 0.0], [0.0, 10.99, 0.0], [0.0, 0.0, 29.993]], "sites_fractional": [["Si", 0.9728, 0.9933, 0.4551], ["Si", 0.2839, 0.2559, 0.4551], ["Si", 0.978, 0.4775, 0.4516], ["Si", 0.2786, 0.7925, 0.4641], ["Si", 0.4891, 0.9957, 0.4633], ["Si", 0.7652, 0.2654, 0.4483], ["Si", 0.4682, 0.4769, 0.4572], ["Si", 0.7907, 0.7658, 0.4668], ["Ge", 0.1295, 0.3645, 0.4144], ["Si", 0.3912, 0.1242, 0.4102], ["Ge", 0.1271, 0.8812, 0.4162], ["Si", 0.3718, 0.6349, 0.4177], ["Ge", 0.6155, 0.3792, 0.4111], ["Si", 0.8719, 0.1234, 0.4065], ["Ge", 0.6273, 0.8656, 0.4223], ["Si", 0.8792, 0.6311, 0.4128], ["Si", 0.0015, 0.2498, 0.365], ["Ge", 0.253, 0.0036, 0.3666], ["Si", 0.0052, 0.7529, 0.3672], ["Ge", 0.2507, 0.504, 0.3683], ["Si", 0.503, 0.2498, 0.3638], ["Ge", 0.7418, 0.9916, 0.3668], ["Si", 0.5013, 0.7494, 0.3695], ["Ge", 0.7513, 0.5057, 0.3663], ["Si", 0.1236, 0.1264, 0.3206], ["Si", 0.3764, 0.3736, 0.3206], ["Si", 0.1236, 0.6264, 0.3206], ["Si", 0.3764, 0.8736, 0.3206], ["Si", 0.6236, 0.1264, 0.3206], ["Si", 0.8764, 0.3736, 0.3206], ["Si", 0.6236, 0.6264, 0.3206], ["Si", 0.8764, 0.8736, 0.3206], ["Si", 0.9986, 0.0014, 0.2758], ["Si", 0.2514, 0.2486, 0.2758], ["Si", 0.9986, 0.5014, 0.2758], ["Si", 0.2514, 0.7486, 0.2758], ["Si", 0.4986, 0.0014, 0.2758], ["Si", 0.7514, 0.2486, 0.2758], ["Si", 0.4986, 0.5014, 0.2758], ["Si", 0.7514, 0.7486, 0.2758], ["Ge", 0.1236, 0.3736, 0.23], ["Si", 0.3764, 0.1264, 0.23], ["Ge", 0.1236, 0.8736, 0.23], ["Si", 0.3764, 0.6264, 0.23], ["Ge", 0.6236, 0.3736, 0.23], ["Si", 0.8764, 0.1264, 0.23], ["Ge", 0.6236, 0.8736, 0.23], ["Si", 0.8764, 0.6264, 0.23], ["Si", 0.9986, 0.2486, 0.1832], ["Ge", 0.2514, 0.0014, 0.1832], ["Si", 0.9986, 0.7486, 0.1832], ["Ge", 0.2514, 0.5014, 0.1832], ["Si", 0.4986, 0.2486, 0.1832], ["Ge", 0.7514, 0.0014, 0.1832], ["Si", 0.4986, 0.7486, 0.1832], ["Ge", 0.7514, 0.5014, 0.1832], ["Si", 0.1236, 0.1264, 0.1374], ["Si", 0.3764, 0.3736, 0.1374], ["Si", 0.1236, 0.6264, 0.1374], ["Si", 0.3764, 0.8736, 0.1374], ["Si", 0.6236, 0.1264, 0.1374], ["Si", 0.8764, 0.3736, 0.1374], ["Si", 0.6236, 0.6264, 0.1374], ["Si", 0.8764, 0.8736, 0.1374], ["Si", 0.9969, 0.0119, 0.0896], ["Si", 0.2509, 0.2468, 0.0942], ["Si", 0.0, 0.497, 0.0967], ["Si", 0.2465, 0.7519, 0.0926], ["Si", 0.503, 0.9929, 0.0888], ["Si", 0.7559, 0.2511, 0.0905], ["Si", 0.5024, 0.495, 0.0893], ["Si", 0.7461, 0.7454, 0.0921], ["Ge", 0.0886, 0.3386, 0.0536], ["Si", 0.376, 0.1273, 0.0481], ["Ge", 0.1124, 0.8733, 0.0458], ["Si", 0.3559, 0.6122, 0.0478], ["Ge", 0.6377, 0.3713, 0.0403], ["Si", 0.9157, 0.1764, 0.0434], ["Ge", 0.6358, 0.8678, 0.0372], ["Si", 0.8643, 0.6052, 0.0533], ["Si", 0.9123, 0.2538, 0.9696], ["Ge", 0.2628, 0.9832, 0.001], ["Si", 0.9842, 0.7273, 0.0102], ["Ge", 0.1868, 0.5004, 0.0091], ["Si", 0.491, 0.2522, 1.0], ["Ge", 0.8075, 0.9605, 0.9923], ["Si", 0.4246, 0.7232, 0.9868], ["Ge", 0.7658, 0.5067, 0.9889], ["Hf", 0.8386, 0.4651, 0.6454], ["O", 0.1877, 0.9742, 0.5785], ["Hf", 0.7524, 0.3294, 0.7369], ["O", 0.5591, 0.6577, 0.5824], ["O", 0.5403, 0.3169, 0.5769], ["O", 0.5078, 0.1868, 0.6662], ["Hf", 0.1458, 0.0754, 0.6417], ["Hf", 0.0226, 0.5806, 0.7409], ["O", 0.8033, 0.9243, 0.7571], ["O", 0.7792, 0.4581, 0.878], ["O", 0.0087, 0.06, 0.7697], ["O", 0.2925, 0.7659, 0.6225], ["O", 0.5417, 0.0633, 0.5082], ["O", 0.1412, 0.6479, 0.7947], ["O", 0.3375, 0.56, 0.7448], ["Hf", 0.3689, 0.1581, 0.7091], ["O", 0.3472, 0.2609, 0.8982], ["O", 0.9819, 0.7901, 0.568], ["La", 0.7613, 0.8324, 0.5947], ["O", 0.4299, 0.9123, 0.9018], ["O", 0.9343, 0.6575, 0.8984], ["Hf", 0.3067, 0.2617, 0.8306], ["O", 0.0832, 0.8925, 0.6595], ["O", 0.6963, 0.0058, 0.8333], ["O", 0.1552, 0.1403, 0.8526], ["O", 0.5182, 0.1421, 0.9647], ["O", 0.4714, 0.2861, 0.8055], ["Hf", 0.6114, 0.4956, 0.5614], ["La", 0.2356, 0.969, 0.8032], ["Hf", 0.5004, 0.3665, 0.6514], ["O", 0.1986, 0.2137, 0.5994], ["Hf", 0.0381, 0.7125, 0.8464], ["O", 0.9238, 0.4057, 0.9667], ["O", 0.7375, 0.2292, 0.5012], ["O", 0.0631, 0.3007, 0.539], ["Hf", 0.9672, 0.929, 0.7145], ["O", 0.3807, 0.8977, 0.4757], ["O", 0.5691, 0.7649, 0.9902], ["Hf", 0.1613, 0.7883, 0.5734], ["O", 0.7911, 0.2481, 0.5823], ["O", 0.8342, 0.2024, 0.8459], ["O", 0.2437, 0.0403, 0.944], ["O", 0.4596, 0.5593, 0.667], ["Hf", 0.9378, 0.6128, 0.558], ["La", 0.7412, 0.7382, 0.918], ["O", 0.1977, 0.2105, 0.6872], ["O", 0.4242, 0.3669, 0.9756], ["O", 0.924, 0.8432, 0.8232], ["O", 0.2992, 0.0029, 0.6769], ["O", 0.3179, 0.4235, 0.625], ["O", 0.6863, 0.1724, 0.759], ["O", 0.5025, 0.5757, 0.7995], ["O", 0.5963, 0.837, 0.6431], ["O", 0.0907, 0.4239, 0.6556], ["Hf", 0.2375, 0.815, 0.6896], ["O", 0.7056, 0.691, 0.841], ["O", 0.8917, 0.8037, 0.9762], ["O", 0.0749, 0.6253, 0.9847], ["O", 0.9194, 0.6002, 0.8011], ["La", 0.6154, 0.9269, 0.7105], ["O", 0.0079, 0.0634, 0.5004], ["O", 0.1267, 0.4153, 0.7412], ["Hf", 0.0747, 0.2262, 0.7379], ["O", 0.8362, 0.6334, 0.616], ["Hf", 0.1486, 0.4033, 0.5952], ["Hf", 0.6371, 0.5195, 0.8428], ["O", 0.2975, 0.4438, 0.848], ["O", 0.8124, 0.2816, 0.6728], ["O", 0.8773, 0.3632, 0.4628], ["Hf", 0.3011, 0.7878, 0.8999], ["O", 0.874, 0.501, 0.7094], ["O", 0.3413, 0.7575, 0.8366], ["O", 0.0258, 0.1908, 0.9441], ["O", 0.3679, 0.3722, 0.4704], ["O", 0.3315, 0.8398, 0.9798], ["O", 0.5312, 0.5143, 0.5033], ["O", 0.2019, 0.4598, 0.9501], ["O", 0.7262, 0.4241, 0.7947], ["O", 0.3875, 0.0859, 0.8391], ["O", 0.9965, 0.5212, 0.5026], ["O", 0.3818, 0.3455, 0.7061], ["O", 0.9952, 0.1116, 0.6869], ["Hf", 0.2478, 0.4666, 0.6906], ["O", 0.1489, 0.8801, 0.7426], ["Hf", 0.7452, 0.1032, 0.8978], ["O", 0.6535, 0.7182, 0.7418], ["O", 0.4211, 0.7729, 0.7026], ["Hf", 0.3144, 0.5915, 0.8095], ["Hf", 0.088, 0.0608, 0.9032], ["O", 0.7878, 0.72, 0.5186], ["Hf", 0.6316, 0.1698, 0.5538], ["O", 0.8212, 0.9579, 0.6669], ["Hf", 0.8021, 0.7425, 0.7818], ["Hf", 0.8856, 0.3364, 0.5358], ["Hf", 0.4646, 0.7173, 0.6344], ["Hf", 0.8442, 0.1266, 0.6346], ["O", 0.1581, 0.6418, 0.6973], ["O", 0.7018, 0.0444, 0.5941], ["O", 0.5239, 0.496, 0.8923], ["O", 0.3916, 0.6528, 0.9396], ["Hf", 0.3709, 0.4372, 0.9177], ["O", 0.934, 0.7453, 0.7304], ["O", 0.1209, 0.5949, 0.5781], ["O", 0.7776, 0.4857, 0.5398], ["O", 0.2549, 0.1728, 0.4981], ["O", 0.785, 0.2161, 0.9465], ["O", 0.9888, 0.0983, 0.5993], ["O", 0.662, 0.4528, 0.6286], ["Hf", 0.4281, 0.0915, 0.9091], ["Hf", 0.1328, 0.126, 0.543], ["O", 0.9492, 0.4346, 0.591], ["O", 0.7287, 0.9493, 0.9367], ["Hf", 0.5206, 0.5879, 0.7322], ["O", 0.9193, 0.0179, 0.8818], ["O", 0.168, 0.6409, 0.8893], ["Hf", 0.56, 0.1288, 0.8071], ["O", 0.8756, 0.8879, 0.4687], ["O", 0.2213, 0.7593, 0.5124], ["O", 0.4631, 0.0465, 0.7545], ["O", 0.2373, 0.1845, 0.7706], ["O", 0.1451, 0.8816, 0.8749], ["Hf", 0.8691, 0.0253, 0.8137], ["O", 0.5807, 0.1577, 0.8784], ["Hf", 0.8805, 0.3748, 0.8338], ["O", 0.9233, 0.3054, 0.7678], ["O", 0.6076, 0.4303, 0.7139], ["O", 0.0325, 0.4177, 0.8673], ["Hf", 0.0391, 0.5162, 0.9208]]}, "definitions": "The barrier for holes is the channel's valence edge less the insulator's, and that for electrons is the insulator's conduction edge less the channel's. By our own rule, the glass's valence edge passes over one filled level for every 20 anions, which in oxides usually puts it 0.2 to 0.7 eV under the highest, and with nitrogen can put it further. Its conduction edge passes over up to as many empty levels that are spread over fewer than ten atoms.", "run_times": ["r²SCAN and HSE06 on the channel's crystal in our DFT code (8 atoms): 120 s on 16 vCPUs (Intel Xeon).", "melt, quench and vibrations of the glass with PET-MAD, 6 runs (106 atoms): 1,339 to 1,938 s each on 4 vCPUs (AMD EPYC).", "r²SCAN relaxation of the glass in our DFT code, 6 runs (106 atoms): 173 to 441 s each on 16 vCPUs (AMD EPYC, Intel Xeon).", "levels of the glass in our DFT code, once with HSE06 and twice with dielectric-dependent PBE0, 6 runs (106 atoms): 516 to 2,639 s each on 16 vCPUs (AMD EPYC, Intel Xeon).", "melt and quench of the insulator on the channel with PET-MAD, 10 runs (216 atoms): 539 to 1,127 s each on 16 vCPUs (AMD EPYC, Intel Xeon).", "r²SCAN relaxation of the stack in our DFT code, 10 runs (216 atoms): 195 to 488 s each on 16 vCPUs (AMD EPYC, Intel Xeon)."]}